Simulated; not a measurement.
{"formula": "Sr3Ga4", "space_group": "Immm", "property": "surface energy and work function", "of": {"face": "(0 1 3)", "termination": "Sr, with Ga at 0.56 Å beneath it as cut"}, "method": {"name": "r²SCAN on a slab", "program": "dft", "known_error": "In our r²SCAN tests, work functions were 0.2 eV too low on average and up to 0.7 (37 faces of 16 crystals), and five elements' mean surface energies within 21% of measurement; compounds' are untested."}, "notes": ["The surface stress is rough: in our test on one face of a metal, it went from 0.8 to 1.9 N/m with the mesh and the thickness.", "The cut breaks 22.8 Sr–Ga (3.30 to 3.50 Å), 11.4 Sr–Sr (4.15 to 4.16 Å) and 1.9 Ga–Ga (2.51 Å) bonds per nm², for the two new faces together.", "The slab is bare and stoichiometric. A learned potential (PET-OMat) chose its cut and starting positions, from which r²SCAN relaxed it. A reconstruction may have been missed, and no other thickness was tried."], "structure": {"cell": {"a": 4.363, "b": 4.769, "c": 19.4}, "sites": [["Sr", "2a", 0, 0, 0], ["Sr", "4j", 0.5, 0, 0.1827], ["Ga", "4i", 0, 0, 0.4352], ["Ga", "4j", 0.5, 0, 0.3677]], "relaxed_in": "r²SCAN", "starting_structure": "a calculated one from the Alexandria database", "slab": {"atoms": 28, "thickness_A": 15.4, "surface_cell": {"a": 4.36, "b": 12.25, "gamma": 79.7}}}, "values": {"surface_energy_J_per_m2": 0.74, "work_function_eV": 2.57, "tensile_surface_stress_averaged_over_directions_N_per_m": 0.5, "outer_atoms_move_out_from_slab_middle_A": {"Sr": -0.18}}, "ground_state": {"method": "r²SCAN", "program": "dft", "energy_above_hull_meV_per_atom": 13, "magnetic_order": "none"}, "notes_on_the_results": {"notes": ["Another cut of this face gives 0.83 J/m²."]}, "run_times": {"this_property": ["The learned potential PET-OMat, first guess at the structure, which DFT may not use (7 atoms): 10 s on 4 vCPUs (AMD EPYC).", "The learned potential PET-OMat, screening and relaxations of candidate slabs, 3 runs (at most 112 atoms): from 50 s (1 face) to 3.6 min (13 faces) on 16 vCPUs, summing to 5.3 min.", "r²SCAN relaxation in a fixed cell (14 atoms, 72 k-points, cell with vacuum, 4 steps): 34 s on 4 vCPUs (AMD EPYC).", "r²SCAN single point, 2 runs: 80 s (14 atoms, 156 k-points, cell with vacuum) and 82 s (7 atoms, 1,092 k-points) on 4 vCPUs (Intel Xeon).", "r²SCAN relaxation in a fixed cell, 4 runs (cell with vacuum): from 90 s (28 atoms, 27 k-points, 5 steps) to 2.8 min (56 atoms, 18 k-points, 7 steps) on 16 vCPUs, summing to 8.6 min.", "r²SCAN single point, 8 runs: from 46 s (7 atoms, 1,105 k-points) to 2.9 min (56 atoms, 39 k-points, cell with vacuum) on 16 vCPUs (Intel Xeon), summing to 12 min.", "Together these used 7.1 vCPU-hours.", "These runs were for 5 cuts of its faces together."]}}